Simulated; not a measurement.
{"formula": "Tl2BaPbCl6", "space_group": "P2_1/c", "property": "relaxed structure and formation energy", "method": {"name": "r²SCAN+rVV10", "program": "dft"}, "notes": ["A learned potential took the relaxation's first steps, and DFT finished it. No distortion of lower symmetry was looked for, except any that an order of spins or orbitals brings, so the crystal may be unstable against one.", "The values with spin–orbit coupling rest on a further run, with no atom moved. All the others leave it out. In our tests on four compounds of Pb, formation energies lay 0.12 eV per atom below measured enthalpies on average without the coupling, and 0.03 below with it.", "The hull is built from a list of measured and predicted phases of these elements, in the same method. Most of those were relaxed by a learned potential and then loosely by DFT, which in a few left the potential's cell as it was.", "Without spin–orbit coupling, which lowers free atoms of Tl, Pb, Bi and Po, the cohesive energy is too high.", "A label such as Cl1 counts that element's sites, in the structure's order.", "Our list of phases has no other structure of this formula, so none was compared.", "Without spin–orbit coupling, the gap in r²SCAN+rVV10 of a halide of Tl or Pb is typically about 10% too narrow.", "With spin–orbit coupling a gap in r²SCAN+rVV10 is usually too narrow, so it needn't be nearer the real one than the gap without."], "values": {"formation_energy_eV_per_atom": -1.765, "energy_above_hull_meV_per_atom": 75, "cohesive_energy_eV_per_atom": 3.56, "band_gap_eV": 4.24, "gap_is_direct": false, "least_direct_gap_eV": 4.3, "density_g_per_cm3": 4.98, "volume_Å3_per_atom": 32.22, "magnetic_order": "none", "formation_energy_with_spin_orbit_eV_per_atom": -1.697, "band_gap_with_spin_orbit_eV": 3.71, "least_direct_gap_with_spin_orbit_eV": 3.76, "dimensions_of_bonding": 3, "is_polar": false, "nearest_neighbours_Å": {"Pb–Cl": 2.88, "Ba–Cl": 3.03, "Tl–Cl": 3.04}, "neighbours": {"Tl": "6 Cl at 3.04 to 3.56 Å [2 more Cl at 3.72 to 3.81 Å]", "Ba": "6 Cl (4 at 3.03 and 2 at 3.04 Å) [BaCl₆ octahedron, angles 85 to 95°]", "Pb": "6 Cl at 2.88 Å [PbCl₆ octahedron, angles 86 to 94°]", "Cl1": "1 Pb at 2.88 Å, 1 Ba at 3.03 Å and 2 Tl at 3.04 and 3.23 Å", "Cl2": "1 Pb at 2.88 Å, 1 Ba at 3.03 Å and 2 Tl at 3.11 and 3.56 Å", "Cl3": "1 Pb at 2.88 Å, 1 Ba at 3.04 Å and 2 Tl at 3.15 and 3.51 Å"}, "lowest_mixture_of_other_formulas": [{"formula": "TlPb2Cl5", "space_group": "P2_1/c", "share_of_atoms": 0.4, "formation_energy_eV_per_atom": -1.416, "structure_is_from": "the Materials Project"}, {"formula": "BaCl2", "space_group": "Pnma", "share_of_atoms": 0.3, "formation_energy_eV_per_atom": -3.03, "structure_is_from": "the Materials Project"}, {"formula": "TlCl", "space_group": "Pm-3m", "share_of_atoms": 0.3, "formation_energy_eV_per_atom": -1.214, "structure_is_from": "the Materials Project"}], "energy_above_that_mixture_meV_per_atom": 75}, "structure": {"cell": {"a": 7.193, "b": 8.252, "c": 13.057, "beta": 123.74}, "sites": [["Tl", "4e", 0.2872, 0.0902, 0.7487], ["Ba", "2a", 0, 0, 0], ["Pb", "2d", 0.5, 0, 0.5], ["Cl", "4e", 0.1074, 0.0553, 0.2573], ["Cl", "4e", 0.2252, 0.6711, 0.0608], ["Cl", "4e", 0.4174, 0.1883, 0.0672]], "relaxed_in": "r²SCAN+rVV10", "before_relaxation": {"source": "a calculated one from the Alexandria database", "space_group": "P2_1/c", "cell": {"a": 7.698, "b": 8.197, "c": 13.527, "beta": 124.39}, "sites": [["Tl", "4e", 0.2757, 0.067, 0.7514], ["Ba", "2a", 0, 0, 0], ["Pb", "2d", 0.5, 0, 0.5], ["Cl", "4e", 0.124, 0.0523, 0.2584], ["Cl", "4e", 0.2577, 0.6842, 0.0661], ["Cl", "4e", 0.3934, 0.1979, 0.0681]]}}, "notes_on_the_results": {"notes": ["Through its 6 Cl, Tl shares edges with 2 Tl, 2 Ba and 2 Pb, and corners with 2 Tl (Tl–Cl–Tl 138°), 2 Ba and 2 Pb. Through its 6 Cl, Ba shares edges with 4 Tl, and corners with 4 Tl and 6 Pb. Through its 6 Cl, Pb shares edges with 4 Tl, and corners with 4 Tl and 6 Ba.", "The formation energy is relative to hcp Tl, bcc Ba, fcc Pb and Cl₂ molecules.", "No moments survive from a start with parallel spins.", "The band gap is indirect, from a point near k = (0, 0.44, 0) to the zone-boundary point k = (0.5, 0, −1). The least direct gap lies at a point near k = (0.27, 0.25, −0.01). Here k is in the reciprocal axes of the conventional cell."], "on_the_method": {"known_error": "On compounds with a large volume per atom in our tests, it missed measured formation enthalpies by 0.06 eV per atom and volumes by 1.7% on average. Its competing phases and elements may have used any of our builds. Put on one zero, their energies agreed within 0.13 meV per atom in nine of ten, but about one magnetic run in fifty ended in another state."}}, "run_times": {"relaxation_and_ground_state": ["The learned potential PET-MAD, first guess at the structure, which DFT may not use (20 atoms): 19 s on 4 vCPUs (Intel Xeon).", "r²SCAN+rVV10 single point (20 atoms, 18 k-points, spin-polarised): 13 s on 16 vCPUs (Intel Xeon).", "r²SCAN+rVV10 single point (20 atoms, 12 k-points): 17 s on 4 vCPUs (Intel Xeon).", "r²SCAN+rVV10 relaxation, 2 runs (20 atoms): 20 s (72 k-points, 2 steps) and 32 s (18 k-points, 7 steps) on 16 vCPUs (Intel Xeon).", "r²SCAN+rVV10 single point with band energies, 4 runs (20 atoms, 24 k-points): from 6 s (bands at 5 k-points) to 42 s (bands at 55 k-points) on 16 vCPUs (Intel Xeon), summing to 1.9 min.", "r²SCAN+rVV10+SOC single point with band energies, 2 runs (20 atoms, 12 k-points): 29 s (with a search for the band edges over many further k-points) and 32 s (bands at 14 k-points) on 16 vCPUs (Intel Xeon).", "Together these used 66 vCPU-minutes."]}}